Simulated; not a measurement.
{"formula": "Fe5Si3", "space_group": "Pbam", "property": "Bader charges", "method": {"name": "r²SCAN, with Bader's analysis of the density", "program": "our DFT code", "known_error": "In our tests on over 100 crystals, our DFT code's and VASP's mean charges of an element differed by 0.01 e in the median, and by about 0.3 e at most, in perchlorates, where our DFT code's match a calculation with all the electrons."}, "notes": ["Sites are numbered by element in the order of the structure's list, and are given only where an element's atoms differ by 0.05 e or more.", "A Bader charge is not an oxidation state: in a salt it's usually smaller, and in an alloy it also counts how the atoms share the space.", "Our own script averages the atoms' charges, and gives any maximum of the density on a bond between two like atoms of a non-metal or metalloid to those atoms.", "Electrons between the atoms, as in an electride, count as an atom's unless the density has a maximum there.", "The remaining notes are on the crystal's structure and ground state.", "r²SCAN puts the magnetic metals Cr, Fe and Co too low in energy beside many of their compounds, so one that has been made can seem unstable, most of all where that element is among its competing phases.", "r²SCAN can give a metal moments that are too large, or that the real one lacks, and can choose the wrong order."], "caution": "The crystal's structure or ground state is in some doubt; see the notes after the results.", "structure": {"cell": {"a": 4.903, "b": 9.655, "c": 3.798}, "sites": [["Fe", "2a", 0, 0, 0], ["Fe", "4g", 0.0752, 0.2498, 0], ["Fe", "4h", 0.1853, 0.6086, 0.5], ["Si", "2c", 0, 0.5, 0], ["Si", "4h", 0.1801, 0.862, 0.5]], "relaxed_in": "r²SCAN", "starting_structure": "a guess, made by putting other elements into another crystal's structure, and relaxing or resizing it with learned potentials"}, "values": {"mean_charges_e": {"Fe": 0.02, "Si": -0.04}, "charges_of_unlike_sites_e": {"Fe1": 0.05, "Fe2": 0.15, "Fe3": -0.11, "Si1": 0.06, "Si2": -0.09}, "mean_basin_volumes_Å3": {"Fe": 10.7, "Si": 12.2}}, "ground_state": {"method": "r²SCAN", "program": "our DFT code", "energy_above_hull_meV_per_atom": 96, "magnetic_order": "antiferromagnetic", "kind_of_order_is_decided_in_this_method": false}, "notes_on_the_results": {"notes": ["The remaining notes are on the crystal's structure and ground state.", "Another structure of this formula, a measured one (COD 9009219) in space group P6_3/mcm, lies 89 meV per atom below the crystal.", "The magnetic order is undecided, since the lowest states are too close to rank with confidence.", "In its magnetic order, a distortion strains the crystal by up to 1.8% and shifts atoms by up to 0.04 Å, which is averaged out in the structure that is given."]}, "run_times": {"this_property": ["Our DFT code, r²SCAN single point with Bader charges (32 atoms, 256 k-points, spin-polarised): 2.9 min on 16 vCPUs (Intel Xeon)."]}}